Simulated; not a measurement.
{"material": "AuPb₂ on GaN(000-1)", "family": "contacts to nitride semiconductors", "design": {"semiconductor": "GaN", "face": "(000-1)", "contact": "AuPb2"}, "name": "AuPb₂ on GaN(000-1)", "semiconductor": "GaN", "semiconductor_face": "(000-1)", "contact": "AuPb2", "contact_structure": "relaxed from COD 9009123", "contact_space_group": "I4/mcm", "spin": "none, so any magnetic order is left out", "terminating_element": null, "segregated_element": null, "method": "Periodic cells of alternating semiconductor and contact, each with two interfaces and its own orientation of the contact, which takes the strain. The learned potential PET-MAD chose each cell's endings and arrangement. Our DFT code then relaxed all but the semiconductor's middle in r²SCAN (PAW, 480 eV). A barrier joins r²SCAN's Fermi level to the bulk's HSE06 band edges through the electrostatic potential in that middle, with spin–orbit coupling in the valence edge. It is the named face's, and the interface energy is the mean of that face's and the opposite one's. The interface energy is against the bulk semiconductor and the strained contact, whose strain energy is the learned potential's, at the chemical potentials given, which are in the middle of any range that is left free, and against the pure element for any added atoms. That with no reservoir has each cell at the potentials that favour it least, of those that the two crystals allow. A relaxation has settled once its forces are under 0.12 eV/Å and the next step promises under 0.03 eV, or once they are under 0.35 eV/Å and two steps have gained under 0.03 eV.", "check_against_measurements": {"summary": "This method failed its comparison with measurements on such contacts. Against published electron barriers of 13 contacts on GaN and AlN, it was 1.16 eV off (root mean square), though studies of n-type and p-type layers differ by more than that among themselves. Within one study, the difference between two contacts was 1.00 eV off, which is worse than the 0.42 eV of predicting none. AlGaN₂, BN, most compounds and interface energies are unchecked. That comparison came before the search was made to favour stoichiometric faces, and a rerun of most of its cases was still worse than predicting none. The calculated gaps of GaN and AlN are 3.15 and 5.61 eV, against a measured 3.43 (Liu et al., MRS Proceedings) and 6.02 (Physical Review B 82, 075208, 2010). So these values are this method's, and aren't known to be a real contact's.", "properties": {}}, "notes": ["on this polar face the barrier is rough, as the potential's slope in the semiconductor's middle is followed in a straight line to the face", "every interface is clean and at 0 K; the search lets the outer 3 to 4 Å of each crystal mix, which for a reactive metal can take up most or all of the contact, as that may be only 11 Å thick", "the search is short and can miss the lowest arrangement, and the barriers have no image lowering or band bending", "the k-mesh is shifted to leave out the zone's centre, so states at a band's very edge aren't sampled; a negative barrier means that the Fermi level lies in the band, and its size is rough", "VASP supplied the band edges' small steps from the k-mesh to the true extrema, and the spin–orbit shift", "in choosing the cells, any more or less N than a stoichiometric face has was priced at whichever end of the semiconductor's range of chemical potentials favours it least", "the search could add or remove outer atoms, so the element that meets the contact needn't be the one that usually ends this face"], "electron_barrier_eV": 1.98, "hole_barrier_eV": 1.17, "hse06_band_gap_eV": 3.15, "interface_energy_J_per_m2": 1.41, "interface_energy_with_no_reservoir_J_per_m2": 1.43, "values_are": "means over the cells", "cells_without_a_result": 0, "barrier_standard_error_eV": 0.16, "barrier_standard_error_is": "from the 0.27 eV by which such a contact's cells usually scatter", "chemical_potentials_against_the_elements_eV": {"Ga": -0.65, "N": -0.65, "Au": -0.12, "Pb": -0.06}, "cells": [{"contact_face": "(310)", "contact_strains_percent": [-4.0, -4.5], "area_angstrom2": 61.6, "formula": "Au13Ga63N63Pb23", "electron_barrier_eV": 1.92, "hole_barrier_eV": 1.23, "interface_energy_J_per_m2": 1.37, "rough_electron_barrier_at_the_opposite_face_eV": 0.7, "k_mesh": [6, 2, 1], "largest_force_eV_per_angstrom": 0.069, "relaxation_settled": true, "thickest_mixed_layer_angstrom": 0.0, "contact_atoms": 36, "contact_atoms_over_3.6_angstrom_from_the_semiconductors": 23, "structure_from_the_learned_potential": {"lattice_angstrom": [[4.783, 2.761, 0.0], [-7.971, 8.284, 0.0], [2.655, 0.011, 38.981]], "species": ["Pb", "Au", "Au", "Pb", "Pb", "Pb", "Pb", "Pb", "Au", "Au", "Au", "Ga", "Ga", "Ga", "Ga", "Ga", "Ga", "Ga", "N", "N", "N", "N", "N", "N", "N", "Ga", "Ga", "Ga", "Ga", "Ga", "Ga", "Ga", "N", "N", "N", "N", "N", "N", "N", "Ga", "Ga", "Ga", "Ga", "Ga", "Ga", "Ga", "N", "N", "N", "N", "N", "N", "N", "Ga", "Ga", "Ga", "Ga", "Ga", "Ga", "Ga", "N", "N", "N", "N", "N", "N", "N", "Ga", "Ga", "Ga", "Ga", "Ga", "Ga", "Ga", "N", "N", "N", "N", "N", "N", "N", "Ga", "Ga", "Ga", "Ga", "Ga", "Ga", "Ga", "N", "N", "N", "N", "N", "N", "N", "Ga", "Ga", "Ga", "Ga", "Ga", "Ga", "Ga", "N", "N", "N", "N", "N", "N", "N", "Ga", "Ga", "Ga", "Ga", "Ga", "Ga", "Ga", "N", "N", "N", "N", "N", "N", "N", "Ga", "Ga", "Ga", "Ga", "Ga", "Ga", "Ga", "N", "N", "N", "N", "N", "N", "N", "Au", "Pb", "Pb", "Pb", "Au", "Pb", "Pb", "Pb", "Au", "Au", "Pb", "Pb", "Pb", "Pb", "Au", "Au", "Pb", "Pb", "Pb", "Pb", "Au", "Au", "Pb", "Pb", "Pb"], "cartesian_positions_angstrom": [[-2.527, 8.792, -16.137], [0.579, 0.749, -15.888], [2.927, 2.147, -15.595], [-1.977, 2.34, -15.209], [-3.89, 5.582, -15.157], [-5.216, 8.186, -13.582], [0.802, 2.807, -13.429], [-1.862, 7.518, -13.29], [-3.457, 10.89, -13.271], [0.545, 5.807, -13.191], [-1.904, 4.442, -12.85], [4.777, 2.762, -10.819], [-1.628, 2.823, -10.706], [-0.011, 5.509, -10.687], [-3.133, 5.464, -10.695], [-4.772, 8.289, -10.716], [-1.597, 8.27, -10.63], [1.589, 2.753, -10.681], [-4.743, 6.421, -10.125], [3.182, 3.719, -10.129], [-6.377, 9.19, -10.086], [-3.188, 9.214, -10.067], [-0.004, 3.673, -10.035], [-1.59, 6.429, -10.002], [-3.223, 3.662, -9.976], [3.191, 3.69, -8.124], [1.591, 0.912, -8.11], [-3.192, 9.213, -8.097], [-4.768, 6.436, -8.102], [-0.002, 3.676, -8.069], [-1.592, 6.433, -8.048], [-3.198, 3.671, -8.034], [1.605, 2.755, -7.489], [-4.782, 8.276, -7.491], [-1.59, 8.291, -7.481], [-0.006, 0.005, -7.486], [-1.593, 2.752, -7.46], [-3.193, 5.52, -7.451], [-0.006, 5.509, -7.436], [-4.783, 8.283, -5.513], [-3.192, 5.524, -5.488], [-1.593, 8.29, -5.506], [-1.591, 2.754, -5.496], [-0.001, 5.516, -5.481], [-0.001, 0.002, -5.513], [1.601, 2.758, -5.513], [-6.377, 9.202, -4.887], [-4.786, 6.446, -4.879], [-3.191, 9.205, -4.887], [-3.186, 3.68, -4.875], [-1.596, 6.447, -4.877], [3.189, 3.676, -4.879], [0.004, 3.672, -4.877], [-6.377, 9.204, -2.917], [-4.783, 6.443, -2.917], [-3.188, 9.204, -2.917], [-3.188, 3.682, -2.917], [-1.594, 6.443, -2.917], [3.188, 3.682, -2.917], [0.0, 3.682, -2.917], [-4.783, 8.284, -2.277], [-3.188, 5.522, -2.277], [-1.594, 8.284, -2.277], [-1.594, 2.761, -2.277], [0.0, 5.522, -2.277], [0.0, 0.0, -2.277], [1.594, 2.761, -2.277], [-4.783, 8.284, -0.32], [-3.188, 5.522, -0.32], [-1.594, 8.284, -0.32], [-1.594, 2.761, -0.32], [0.0, 5.522, -0.32], [0.0, 0.0, -0.32], [1.594, 2.761, -0.32], [-6.377, 9.204, 0.32], [-4.783, 6.443, 0.32], [-3.188, 9.204, 0.32], [-3.188, 3.682, 0.32], [-1.594, 6.443, 0.32], [3.188, 3.682, 0.32], [0.0, 3.682, 0.32], [-6.377, 9.204, 2.277], [-4.783, 6.443, 2.277], [-3.188, 9.204, 2.277], [-3.188, 3.682, 2.277], [-1.594, 6.443, 2.277], [3.188, 3.682, 2.277], [0.0, 3.682, 2.277], [-4.783, 8.284, 2.917], [-3.188, 5.522, 2.917], [-1.594, 8.284, 2.917], [-1.594, 2.761, 2.917], [0.0, 5.522, 2.917], [0.0, 0.0, 2.917], [1.594, 2.761, 2.917], [-4.783, 8.287, 4.874], [-3.189, 5.526, 4.873], [-1.593, 8.287, 4.873], [-1.593, 2.763, 4.871], [0.0, 5.526, 4.871], [0.001, 0.002, 4.873], [1.596, 2.762, 4.872], [-6.378, 9.206, 5.511], [-4.784, 6.446, 5.509], [-3.188, 9.206, 5.51], [-3.188, 3.683, 5.502], [-1.594, 6.446, 5.505], [3.189, 3.684, 5.507], [0.001, 3.684, 5.501], [-1.593, 6.447, 7.463], [-3.186, 3.685, 7.459], [0.002, 3.685, 7.455], [3.19, 3.685, 7.465], [-3.19, 9.207, 7.469], [1.593, 0.923, 7.472], [-4.787, 6.446, 7.47], [-3.188, 5.525, 8.083], [0.002, 5.522, 8.086], [-1.591, 2.766, 8.089], [-4.784, 8.288, 8.101], [-1.599, 8.285, 8.102], [1.593, 2.768, 8.093], [-0.003, 0.002, 8.107], [-3.188, 5.529, 10.039], [0.006, 5.518, 10.044], [-4.778, 8.286, 10.062], [-1.583, 2.779, 10.048], [1.59, 2.781, 10.05], [-1.597, 8.282, 10.067], [4.774, 2.762, 10.069], [-4.782, 6.445, 10.649], [-3.187, 3.687, 10.641], [1.592, 0.931, 10.655], [-1.59, 6.435, 10.661], [0.004, 3.686, 10.687], [-3.19, 9.207, 10.696], [3.183, 3.699, 10.676], [-3.228, 3.728, 12.823], [1.528, 1.042, 12.955], [-4.734, 6.362, 13.003], [3.034, 3.947, 12.97], [0.038, 3.61, 12.937], [-1.443, 6.159, 12.97], [-3.19, 9.208, 13.063], [-3.424, 4.03, 15.562], [-1.207, 8.427, 15.995], [-3.594, 7.056, 16.018], [0.061, 3.521, 15.834], [-6.156, 8.735, 16.195], [-1.338, 5.91, 17.663], [-3.341, 9.38, 17.917], [-0.299, 1.346, 18.132], [2.094, 2.712, 18.179], [1.996, 5.642, 18.564], [-4.627, 6.096, 18.801], [-6.111, 8.609, 20.304], [0.057, 3.448, 20.507], [-0.092, 6.46, 20.762], [-2.474, 5.091, 20.82], [-2.639, 8.162, 20.968], [3.491, 3.09, 21.126], [2.001, 5.465, 22.768]]}, "structure_relaxed_in_r2scan": {"lattice_angstrom": [[4.783, 2.761, 0.0], [-7.971, 8.284, 0.0], [2.645, -0.051, 38.945]], "species": ["Pb", "Au", "Au", "Pb", "Pb", "Pb", "Pb", "Pb", "Au", "Au", "Au", "Ga", "Ga", "Ga", "Ga", "Ga", "Ga", "Ga", "N", "N", "N", "N", "N", "N", "N", "Ga", "Ga", "Ga", "Ga", "Ga", "Ga", "Ga", "N", "N", "N", "N", "N", "N", "N", "Ga", "Ga", "Ga", "Ga", "Ga", "Ga", "Ga", "N", "N", "N", "N", "N", "N", "N", "Ga", "Ga", "Ga", "Ga", "Ga", "Ga", "Ga", "N", "N", "N", "N", "N", "N", "N", "Ga", "Ga", "Ga", "Ga", "Ga", "Ga", "Ga", "N", "N", "N", "N", "N", "N", "N", "Ga", "Ga", "Ga", "Ga", "Ga", "Ga", "Ga", "N", "N", "N", "N", "N", "N", "N", "Ga", "Ga", "Ga", "Ga", "Ga", "Ga", "Ga", "N", "N", "N", "N", "N", "N", "N", "Ga", "Ga", "Ga", "Ga", "Ga", "Ga", "Ga", "N", "N", "N", "N", "N", "N", "N", "Ga", "Ga", "Ga", "Ga", "Ga", "Ga", "Ga", "N", "N", "N", "N", "N", "N", "N", "Au", "Pb", "Pb", "Pb", "Au", "Pb", "Pb", "Pb", "Au", "Au", "Pb", "Pb", "Pb", "Pb", "Au", "Au", "Pb", "Pb", "Pb", "Pb", "Au", "Au", "Pb", "Pb", "Pb"], "cartesian_positions_angstrom": [[-2.55, 8.86, -16.096], [0.501, 0.76, -16.007], [2.847, 2.153, -15.568], [-1.926, 2.388, -15.154], [-3.852, 5.578, -15.057], [-5.124, 8.238, -13.566], [0.838, 2.853, -13.448], [-1.788, 7.57, -13.287], [-3.397, 10.941, -13.318], [0.63, 5.843, -13.148], [-1.817, 4.502, -12.797], [4.778, 2.756, -10.846], [-1.634, 2.822, -10.71], [-0.024, 5.504, -10.697], [-3.142, 5.464, -10.691], [-4.77, 8.281, -10.762], [-1.6, 8.264, -10.633], [1.583, 2.755, -10.692], [-4.75, 6.418, -10.112], [3.183, 3.712, -10.142], [-6.38, 9.19, -10.099], [-3.19, 9.215, -10.075], [-0.008, 3.668, -10.034], [-1.595, 6.427, -9.994], [-3.23, 3.658, -9.98], [3.189, 3.687, -8.14], [1.59, 0.911, -8.131], [-3.196, 9.211, -8.114], [-4.772, 6.436, -8.112], [-0.004, 3.673, -8.075], [-1.596, 6.433, -8.05], [-3.203, 3.669, -8.044], [1.605, 2.753, -7.488], [-4.786, 8.277, -7.49], [-1.594, 8.292, -7.476], [-0.008, 0.005, -7.491], [-1.596, 2.747, -7.459], [-3.198, 5.518, -7.445], [-0.01, 5.506, -7.43], [-4.786, 8.282, -5.519], [-3.195, 5.523, -5.49], [-1.596, 8.29, -5.509], [-1.593, 2.75, -5.499], [-0.004, 5.514, -5.482], [-0.003, 0.001, -5.521], [1.6, 2.754, -5.518], [-6.379, 9.2, -4.886], [-4.788, 6.446, -4.876], [-3.194, 9.205, -4.886], [-3.187, 3.678, -4.873], [-1.598, 6.448, -4.875], [3.188, 3.674, -4.878], [0.003, 3.67, -4.876], [-6.377, 9.204, -2.917], [-4.783, 6.443, -2.917], [-3.188, 9.204, -2.917], [-3.188, 3.682, -2.917], [-1.594, 6.443, -2.917], [3.188, 3.682, -2.917], [0.0, 3.682, -2.917], [-4.783, 8.284, -2.277], [-3.188, 5.522, -2.277], [-1.594, 8.284, -2.277], [-1.594, 2.761, -2.277], [0.0, 5.522, -2.277], [0.0, 0.0, -2.277], [1.594, 2.761, -2.277], [-4.783, 8.284, -0.32], [-3.188, 5.522, -0.32], [-1.594, 8.284, -0.32], [-1.594, 2.761, -0.32], [0.0, 5.522, -0.32], [0.0, 0.0, -0.32], [1.594, 2.761, -0.32], [-6.377, 9.204, 0.32], [-4.783, 6.443, 0.32], [-3.188, 9.204, 0.32], [-3.188, 3.682, 0.32], [-1.594, 6.443, 0.32], [3.188, 3.682, 0.32], [0.0, 3.682, 0.32], [-6.377, 9.204, 2.277], [-4.783, 6.443, 2.277], [-3.188, 9.204, 2.277], [-3.188, 3.682, 2.277], [-1.594, 6.443, 2.277], [3.188, 3.682, 2.277], [0.0, 3.682, 2.277], [-4.783, 8.284, 2.917], [-3.188, 5.522, 2.917], [-1.594, 8.284, 2.917], [-1.594, 2.761, 2.917], [0.0, 5.522, 2.917], [0.0, 0.0, 2.917], [1.594, 2.761, 2.917], [-4.784, 8.285, 4.876], [-3.19, 5.526, 4.875], [-1.595, 8.286, 4.874], [-1.595, 2.763, 4.872], [-0.001, 5.526, 4.873], [-0.0, 0.0, 4.873], [1.594, 2.761, 4.874], [-6.379, 9.204, 5.51], [-4.786, 6.446, 5.508], [-3.19, 9.206, 5.509], [-3.189, 3.685, 5.5], [-1.595, 6.447, 5.503], [3.189, 3.682, 5.5], [-0.0, 3.684, 5.497], [-1.596, 6.449, 7.462], [-3.191, 3.686, 7.458], [-0.003, 3.688, 7.453], [3.188, 3.687, 7.457], [-3.19, 9.207, 7.467], [1.59, 0.923, 7.47], [-4.788, 6.446, 7.469], [-3.19, 5.529, 8.083], [-0.002, 5.526, 8.079], [-1.594, 2.765, 8.077], [-4.784, 8.289, 8.099], [-1.6, 8.288, 8.106], [1.593, 2.768, 8.08], [-0.007, 0.002, 8.103], [-3.186, 5.525, 10.044], [0.001, 5.518, 10.046], [-4.784, 8.286, 10.06], [-1.592, 2.78, 10.043], [1.58, 2.79, 10.038], [-1.601, 8.278, 10.075], [4.758, 2.768, 10.068], [-4.784, 6.446, 10.665], [-3.192, 3.686, 10.623], [1.584, 0.936, 10.643], [-1.593, 6.435, 10.676], [-0.006, 3.686, 10.653], [-3.197, 9.21, 10.712], [3.17, 3.703, 10.681], [-3.216, 3.768, 12.813], [1.512, 1.067, 12.922], [-4.747, 6.363, 12.992], [2.985, 3.958, 12.978], [-0.002, 3.634, 12.906], [-1.444, 6.191, 12.989], [-3.231, 9.241, 13.045], [-3.425, 4.05, 15.559], [-1.155, 8.38, 16.133], [-3.548, 7.008, 16.102], [0.053, 3.613, 15.764], [-6.125, 8.669, 16.157], [-1.335, 5.872, 17.822], [-3.372, 9.409, 17.899], [-0.312, 1.372, 17.937], [2.081, 2.73, 18.046], [2.031, 5.633, 18.576], [-4.558, 6.028, 18.948], [-6.165, 8.618, 20.199], [0.086, 3.425, 20.398], [-0.03, 6.408, 20.908], [-2.415, 5.061, 20.96], [-2.629, 8.136, 20.924], [3.51, 3.061, 21.122], [2.057, 5.417, 22.838]]}}, {"contact_face": "(112)", "contact_strains_percent": [6.8, 5.7], "area_angstrom2": 70.4, "formula": "Au15Ga72N72Pb24", "electron_barrier_eV": 1.93, "hole_barrier_eV": 1.23, "interface_energy_J_per_m2": 1.37, "rough_electron_barrier_at_the_opposite_face_eV": 0.58, "k_mesh": [4, 2, 1], "largest_force_eV_per_angstrom": 0.076, "relaxation_settled": true, "thickest_mixed_layer_angstrom": 0.0, "contact_atoms": 39, "contact_atoms_over_3.6_angstrom_from_the_semiconductors": 24, "structure_from_the_learned_potential": {"lattice_angstrom": [[6.377, 0.0, 0.0], [0.0, 11.045, 0.0], [1.692, -4.347, 38.46]], "species": ["Pb", "Pb", "Au", "Au", "Pb", "Pb", "Pb", "Pb", "Au", "Au", "Au", "Au", "Ga", "Ga", "Ga", "Ga", "Ga", "Ga", "Ga", "Ga", "N", "N", "N", "N", "N", "N", "N", "N", "Ga", "Ga", "Ga", "Ga", "Ga", "Ga", "Ga", "Ga", "N", "N", "N", "N", "N", "N", "N", "N", "Ga", "Ga", "Ga", "Ga", "Ga", "Ga", "Ga", "Ga", "N", "N", "N", "N", "N", "N", "N", "N", "Ga", "Ga", "Ga", "Ga", "Ga", "Ga", "Ga", "Ga", "N", "N", "N", "N", "N", "N", "N", "N", "Ga", "Ga", "Ga", "Ga", "Ga", "Ga", "Ga", "Ga", "N", "N", "N", "N", "N", "N", "N", "N", "Ga", "Ga", "Ga", "Ga", "Ga", "Ga", "Ga", "Ga", "N", "N", "N", "N", "N", "N", "N", "N", "Ga", "Ga", "Ga", "Ga", "Ga", "Ga", "Ga", "Ga", "N", "N", "N", "N", "N", "N", "N", "N", "Ga", "Ga", "Ga", "Ga", "Ga", "Ga", "Ga", "Ga", "N", "N", "N", "N", "N", "N", "N", "N", "Ga", "Ga", "Ga", "Ga", "Ga", "Ga", "Ga", "Ga", "N", "N", "N", "N", "N", "N", "N", "N", "Au", "Au", "Pb", "Au", "Pb", "Pb", "Pb", "Pb", "Pb", "Au", "Au", "Pb", "Pb", "Pb", "Au", "Au", "Pb", "Pb", "Pb", "Pb", "Pb", "Au", "Au", "Pb", "Pb", "Pb", "Pb"], "cartesian_positions_angstrom": [[2.127, 6.634, -15.692], [1.956, 10.017, -15.818], [4.966, 5.546, -15.714], [4.921, 10.922, -15.752], [4.133, 2.718, -14.738], [4.637, 8.294, -13.601], [0.313, 5.344, -13.364], [0.261, 0.175, -13.372], [1.61, 2.747, -13.31], [3.491, 5.361, -13.28], [1.52, 8.324, -13.309], [3.427, 0.089, -13.301], [3.205, 5.523, -10.808], [3.184, -0.008, -10.81], [1.59, 8.281, -10.792], [1.591, 2.737, -10.799], [0.004, 5.535, -10.632], [0.015, -0.012, -10.624], [4.776, 8.283, -10.71], [4.77, 2.761, -10.363], [3.178, 9.208, -10.087], [4.779, 6.441, -10.054], [1.621, 6.44, -10.074], [3.16, 3.682, -10.06], [-0.002, 9.19, -10.058], [4.778, 0.905, -10.046], [0.013, 3.672, -10.045], [1.614, 0.922, -10.055], [1.609, 6.452, -8.107], [1.606, 0.917, -8.096], [3.181, 9.202, -8.119], [3.162, 3.696, -8.068], [4.777, 6.444, -8.09], [0.003, 9.187, -8.089], [4.776, 0.888, -8.049], [0.02, 3.684, -8.047], [4.776, 2.758, -7.494], [4.775, 8.284, -7.476], [0.007, 5.528, -7.476], [0.009, 11.036, -7.473], [1.598, 8.281, -7.47], [3.188, 5.524, -7.461], [3.183, 11.032, -7.46], [1.596, 2.75, -7.452], [0.003, 5.53, -5.503], [1.596, 8.283, -5.505], [0.004, -0.005, -5.501], [1.596, 2.756, -5.488], [3.189, 5.526, -5.497], [4.781, 8.286, -5.508], [3.186, -0.008, -5.496], [4.781, 2.761, -5.502], [4.784, 6.444, -4.88], [6.376, 9.201, -4.881], [4.783, 0.919, -4.885], [6.375, 3.683, -4.885], [1.595, 6.442, -4.877], [3.188, 9.2, -4.876], [1.594, 0.916, -4.876], [3.189, 3.681, -4.88], [4.783, 6.443, -2.917], [6.377, 9.204, -2.917], [4.783, 0.92, -2.917], [6.377, 3.682, -2.917], [1.594, 6.443, -2.917], [3.188, 9.204, -2.917], [1.594, 0.92, -2.917], [3.188, 3.682, -2.917], [0.0, 5.522, -2.277], [1.594, 8.284, -2.277], [0.0, 0.0, -2.277], [1.594, 2.761, -2.277], [3.188, 5.522, -2.277], [4.783, 8.284, -2.277], [3.188, 0.0, -2.277], [4.783, 2.761, -2.277], [0.0, 5.522, -0.32], [1.594, 8.284, -0.32], [0.0, 0.0, -0.32], [1.594, 2.761, -0.32], [3.188, 5.522, -0.32], [4.783, 8.284, -0.32], [3.188, 0.0, -0.32], [4.783, 2.761, -0.32], [4.783, 6.443, 0.32], [6.377, 9.204, 0.32], [4.783, 0.92, 0.32], [6.377, 3.682, 0.32], [1.594, 6.443, 0.32], [3.188, 9.204, 0.32], [1.594, 0.92, 0.32], [3.188, 3.682, 0.32], [4.783, 6.443, 2.277], [6.377, 9.204, 2.277], [4.783, 0.92, 2.277], [6.377, 3.682, 2.277], [1.594, 6.443, 2.277], [3.188, 9.204, 2.277], [1.594, 0.92, 2.277], [3.188, 3.682, 2.277], [0.0, 5.522, 2.917], [1.594, 8.284, 2.917], [0.0, 0.0, 2.917], [1.594, 2.761, 2.917], [3.188, 5.522, 2.917], [4.783, 8.284, 2.917], [3.188, 0.0, 2.917], [4.783, 2.761, 2.917], [0.001, 5.526, 4.87], [1.595, 8.287, 4.873], [0.002, 0.001, 4.871], [1.597, 2.764, 4.872], [3.188, 5.527, 4.87], [4.782, 8.289, 4.872], [3.188, 0.001, 4.871], [4.784, 2.764, 4.87], [4.782, 6.448, 5.502], [6.376, 9.206, 5.51], [4.783, 0.921, 5.502], [6.378, 3.685, 5.501], [1.594, 6.446, 5.508], [3.188, 9.207, 5.512], [1.594, 0.921, 5.507], [3.191, 3.686, 5.503], [4.781, 6.451, 7.456], [3.197, 3.688, 7.459], [0.002, 3.688, 7.457], [4.781, 0.919, 7.457], [1.594, 0.92, 7.465], [1.593, 6.448, 7.465], [3.189, 9.209, 7.472], [6.375, 9.207, 7.468], [1.6, 2.767, 8.073], [4.788, 2.757, 8.082], [6.37, 5.53, 8.088], [3.19, 5.53, 8.094], [1.592, 8.288, 8.098], [4.782, 8.284, 8.104], [6.373, 0.003, 8.099], [3.189, 0.004, 8.104], [1.611, 2.772, 10.023], [4.798, 2.747, 10.038], [6.36, 5.536, 10.049], [3.197, 5.538, 10.054], [1.592, 8.29, 10.057], [4.783, 8.281, 10.068], [6.364, 0.005, 10.061], [3.189, 0.009, 10.072], [0.016, 3.686, 10.618], [3.208, 3.686, 10.626], [1.588, 6.446, 10.654], [4.778, 6.452, 10.715], [0.001, 9.209, 10.678], [1.586, 0.933, 10.646], [3.183, 9.208, 10.668], [4.778, 0.921, 10.708], [0.047, 3.695, 12.781], [4.733, 6.446, 12.931], [3.434, 3.688, 12.912], [4.722, 0.926, 12.915], [1.458, 6.282, 12.957], [1.441, 1.109, 12.94], [6.35, 9.213, 12.998], [3.248, 9.199, 12.981], [6.069, 3.724, 15.479], [4.536, 6.33, 15.578], [4.5, 1.061, 15.548], [1.895, 7.541, 16.152], [2.948, 3.751, 16.545], [4.79, 9.303, 17.12], [3.6, 1.134, 18.156], [3.665, 6.405, 18.232], [6.707, 5.614, 18.244], [6.69, 1.848, 18.15], [1.881, 10.736, 16.027], [1.663, 9.704, 19.039], [3.791, 3.768, 19.696], [2.005, 6.923, 20.481], [2.118, 1.168, 20.63], [5.085, 11.032, 20.505], [5.163, 7.778, 20.401], [6.922, 3.878, 21.221], [2.421, 9.46, 22.293]]}, "structure_relaxed_in_r2scan": {"lattice_angstrom": [[6.377, 0.0, 0.0], [0.0, 11.045, 0.0], [1.543, -4.427, 38.404]], "species": ["Pb", "Pb", "Au", "Au", "Pb", "Pb", "Pb", "Pb", "Au", "Au", "Au", "Au", "Ga", "Ga", "Ga", "Ga", "Ga", "Ga", "Ga", "Ga", "N", "N", "N", "N", "N", "N", "N", "N", "Ga", "Ga", "Ga", "Ga", "Ga", "Ga", "Ga", "Ga", "N", "N", "N", "N", "N", "N", "N", "N", "Ga", "Ga", "Ga", "Ga", "Ga", "Ga", "Ga", "Ga", "N", "N", "N", "N", "N", "N", "N", "N", "Ga", "Ga", "Ga", "Ga", "Ga", "Ga", "Ga", "Ga", "N", "N", "N", "N", "N", "N", "N", "N", "Ga", "Ga", "Ga", "Ga", "Ga", "Ga", "Ga", "Ga", "N", "N", "N", "N", "N", "N", "N", "N", "Ga", "Ga", "Ga", "Ga", "Ga", "Ga", "Ga", "Ga", "N", "N", "N", "N", "N", "N", "N", "N", "Ga", "Ga", "Ga", "Ga", "Ga", "Ga", "Ga", "Ga", "N", "N", "N", "N", "N", "N", "N", "N", "Ga", "Ga", "Ga", "Ga", "Ga", "Ga", "Ga", "Ga", "N", "N", "N", "N", "N", "N", "N", "N", "Ga", "Ga", "Ga", "Ga", "Ga", "Ga", "Ga", "Ga", "N", "N", "N", "N", "N", "N", "N", "N", "Au", "Au", "Pb", "Au", "Pb", "Pb", "Pb", "Pb", "Pb", "Au", "Au", "Pb", "Pb", "Pb", "Au", "Au", "Pb", "Pb", "Pb", "Pb", "Pb", "Au", "Au", "Pb", "Pb", "Pb", "Pb"], "cartesian_positions_angstrom": [[2.099, 6.591, -15.737], [1.986, 9.994, -15.781], [4.991, 5.62, -15.692], [4.968, 10.818, -15.67], [4.177, 2.719, -14.973], [4.476, 8.294, -13.622], [0.351, 5.407, -13.4], [0.337, 0.245, -13.397], [1.775, 2.798, -13.266], [3.561, 5.23, -13.242], [1.518, 8.324, -13.281], [3.518, 0.205, -13.245], [3.194, 5.512, -10.798], [3.178, 0.009, -10.79], [1.596, 8.283, -10.787], [1.57, 2.739, -10.781], [-0.005, 5.55, -10.687], [0.008, -0.013, -10.683], [4.777, 8.292, -10.731], [4.76, 2.762, -10.387], [3.179, 9.22, -10.088], [4.77, 6.447, -10.067], [1.617, 6.442, -10.08], [3.148, 3.678, -10.049], [-0.001, 9.192, -10.067], [4.781, 0.908, -10.042], [-0.002, 3.688, -10.058], [1.599, 0.924, -10.053], [1.605, 6.451, -8.121], [1.597, 0.917, -8.104], [3.181, 9.204, -8.127], [3.158, 3.693, -8.071], [4.774, 6.448, -8.107], [-0.0, 9.19, -8.107], [4.778, 0.891, -8.061], [0.012, 3.692, -8.066], [4.776, 2.761, -7.484], [4.774, 8.286, -7.475], [0.003, 5.533, -7.476], [0.005, 11.034, -7.467], [1.596, 8.282, -7.474], [3.186, 5.526, -7.463], [3.181, 11.036, -7.46], [1.586, 2.754, -7.453], [0.0, 5.531, -5.509], [1.594, 8.284, -5.512], [0.002, -0.005, -5.504], [1.591, 2.758, -5.493], [3.187, 5.528, -5.503], [4.779, 8.286, -5.513], [3.184, -0.005, -5.501], [4.779, 2.762, -5.505], [4.782, 6.446, -4.88], [6.376, 9.202, -4.88], [4.782, 0.921, -4.883], [6.373, 3.686, -4.882], [1.593, 6.445, -4.878], [3.187, 9.202, -4.877], [1.593, 0.919, -4.876], [3.187, 3.683, -4.88], [4.783, 6.443, -2.917], [6.377, 9.204, -2.917], [4.783, 0.92, -2.917], [6.377, 3.682, -2.917], [1.594, 6.443, -2.917], [3.188, 9.204, -2.917], [1.594, 0.92, -2.917], [3.188, 3.682, -2.917], [0.0, 5.522, -2.277], [1.594, 8.284, -2.277], [0.0, 0.0, -2.277], [1.594, 2.761, -2.277], [3.188, 5.522, -2.277], [4.783, 8.284, -2.277], [3.188, 0.0, -2.277], [4.783, 2.761, -2.277], [0.0, 5.522, -0.32], [1.594, 8.284, -0.32], [0.0, 0.0, -0.32], [1.594, 2.761, -0.32], [3.188, 5.522, -0.32], [4.783, 8.284, -0.32], [3.188, 0.0, -0.32], [4.783, 2.761, -0.32], [4.783, 6.443, 0.32], [6.377, 9.204, 0.32], [4.783, 0.92, 0.32], [6.377, 3.682, 0.32], [1.594, 6.443, 0.32], [3.188, 9.204, 0.32], [1.594, 0.92, 0.32], [3.188, 3.682, 0.32], [4.783, 6.443, 2.277], [6.377, 9.204, 2.277], [4.783, 0.92, 2.277], [6.377, 3.682, 2.277], [1.594, 6.443, 2.277], [3.188, 9.204, 2.277], [1.594, 0.92, 2.277], [3.188, 3.682, 2.277], [0.0, 5.522, 2.917], [1.594, 8.284, 2.917], [0.0, 0.0, 2.917], [1.594, 2.761, 2.917], [3.188, 5.522, 2.917], [4.783, 8.284, 2.917], [3.188, 0.0, 2.917], [4.783, 2.761, 2.917], [0.001, 5.526, 4.876], [1.596, 8.288, 4.877], [0.001, 0.002, 4.875], [1.596, 2.764, 4.877], [3.189, 5.527, 4.874], [4.783, 8.289, 4.876], [3.189, 0.002, 4.876], [4.785, 2.764, 4.875], [4.782, 6.448, 5.503], [6.378, 9.207, 5.508], [4.783, 0.922, 5.504], [6.378, 3.686, 5.506], [1.596, 6.447, 5.507], [3.19, 9.208, 5.51], [1.595, 0.922, 5.506], [3.191, 3.687, 5.501], [4.782, 6.452, 7.461], [3.197, 3.688, 7.459], [0.003, 3.686, 7.466], [4.782, 0.92, 7.462], [1.597, 0.92, 7.467], [1.598, 6.449, 7.468], [3.192, 9.207, 7.474], [6.379, 9.206, 7.47], [1.605, 2.765, 8.076], [4.785, 2.759, 8.086], [6.375, 5.533, 8.085], [3.193, 5.528, 8.099], [1.597, 8.288, 8.099], [4.786, 8.286, 8.101], [6.376, 0.003, 8.099], [3.191, 0.004, 8.104], [1.616, 2.775, 10.032], [4.792, 2.751, 10.051], [6.365, 5.538, 10.046], [3.2, 5.531, 10.067], [1.599, 8.298, 10.068], [4.789, 8.291, 10.073], [6.369, -0.002, 10.064], [3.195, 0.001, 10.074], [0.016, 3.688, 10.587], [3.208, 3.686, 10.67], [1.592, 6.447, 10.664], [4.784, 6.456, 10.699], [0.006, 9.209, 10.69], [1.592, 0.932, 10.656], [3.195, 9.209, 10.68], [4.783, 0.92, 10.695], [-0.023, 3.709, 12.736], [4.737, 6.487, 12.894], [3.362, 3.69, 12.982], [4.736, 0.916, 12.888], [1.467, 6.327, 12.951], [1.439, 1.083, 12.934], [6.375, 9.218, 13.025], [3.275, 9.225, 13.007], [6.132, 3.745, 15.414], [4.607, 6.392, 15.552], [4.61, 1.067, 15.537], [1.974, 7.648, 16.095], [2.987, 3.795, 16.481], [4.894, 9.383, 17.26], [3.605, 1.146, 18.182], [3.641, 6.488, 18.227], [6.696, 5.564, 18.197], [6.683, 1.982, 18.192], [1.917, 10.931, 16.074], [1.703, 9.372, 18.937], [3.668, 3.817, 19.657], [1.9, 6.753, 20.498], [1.993, 1.006, 20.534], [5.136, 10.967, 20.4], [5.178, 7.724, 20.406], [6.772, 3.804, 21.217], [2.393, 9.431, 22.23]]}}, {"contact_face": "(101)", "contact_strains_percent": [6.9, -4.9], "area_angstrom2": 70.4, "formula": "Au13Ga72N72Pb25", "electron_barrier_eV": 2.09, "hole_barrier_eV": 1.06, "interface_energy_J_per_m2": 1.48, "rough_electron_barrier_at_the_opposite_face_eV": 0.71, "k_mesh": [4, 2, 1], "largest_force_eV_per_angstrom": 0.094, "relaxation_settled": true, "thickest_mixed_layer_angstrom": 0.0, "contact_atoms": 38, "contact_atoms_over_3.6_angstrom_from_the_semiconductors": 24, "structure_from_the_learned_potential": {"lattice_angstrom": [[-3.188, 5.523, 0.0], [-7.971, -8.284, 0.0], [1.705, 3.711, 38.176]], "species": ["Pb", "Pb", "Au", "Au", "Pb", "Pb", "Pb", "Pb", "Pb", "Au", "Pb", "Au", "Au", "Ga", "Ga", "Ga", "Ga", "Ga", "Ga", "Ga", "N", "N", "N", "N", "Ga", "N", "N", "N", "N", "Ga", "Ga", "Ga", "Ga", "Ga", "Ga", "Ga", "Ga", "N", "N", "N", "N", "N", "N", "N", "N", "Ga", "Ga", "Ga", "Ga", "Ga", "Ga", "Ga", "Ga", "N", "N", "N", "N", "N", "N", "N", "N", "Ga", "Ga", "Ga", "Ga", "Ga", "Ga", "Ga", "Ga", "N", "N", "N", "N", "N", "N", "N", "N", "Ga", "Ga", "Ga", "Ga", "Ga", "Ga", "Ga", "Ga", "N", "N", "N", "N", "N", "N", "N", "N", "Ga", "Ga", "Ga", "Ga", "Ga", "Ga", "Ga", "Ga", "N", "N", "N", "N", "N", "N", "N", "N", "Ga", "Ga", "Ga", "Ga", "Ga", "Ga", "Ga", "Ga", "N", "N", "N", "N", "N", "N", "N", "N", "Ga", "Ga", "Ga", "Ga", "Ga", "Ga", "Ga", "Ga", "N", "N", "N", "N", "N", "N", "N", "N", "Ga", "Ga", "Ga", "Ga", "Ga", "Ga", "Ga", "Ga", "N", "N", "N", "N", "N", "N", "N", "N", "Au", "Pb", "Pb", "Au", "Pb", "Pb", "Pb", "Pb", "Pb", "Au", "Au", "Pb", "Pb", "Pb", "Pb", "Au", "Au", "Pb", "Pb", "Pb", "Pb", "Au", "Au", "Pb", "Pb"], "cartesian_positions_angstrom": [[-7.915, -5.496, -16.227], [-3.898, -1.396, -16.146], [-5.042, -4.204, -15.764], [-1.307, 0.258, -15.546], [-7.344, -1.622, -15.878], [-3.777, 2.22, -15.094], [-6.087, 0.492, -13.496], [-10.407, -3.337, -13.453], [-2.56, -1.215, -13.172], [-1.46, 2.111, -13.278], [-6.518, -5.364, -13.386], [-4.963, -2.828, -13.289], [-7.741, -2.344, -13.201], [-9.549, -5.567, -10.81], [-4.803, -2.753, -10.77], [-6.389, 0.001, -10.692], [-7.953, -8.307, -10.719], [-7.966, -2.748, -10.736], [-3.167, -0.014, -10.664], [-6.378, -5.52, -10.603], [-4.768, 0.925, -10.093], [-3.168, 3.648, -10.082], [-7.995, -4.596, -10.076], [-1.574, 0.892, -10.055], [-4.793, 2.78, -10.636], [-3.212, -1.858, -10.02], [-4.781, -4.587, -10.052], [-9.57, -1.846, -10.045], [-6.372, -1.83, -10.044], [-1.584, 0.912, -8.09], [-7.985, -4.6, -8.099], [-3.176, 3.666, -8.1], [-4.782, -4.594, -8.078], [-3.201, -1.85, -8.061], [-9.566, -1.849, -8.078], [-6.377, -1.843, -8.087], [-4.778, 0.917, -8.082], [-4.78, 2.757, -7.475], [-6.383, -5.522, -7.48], [-3.187, -0.004, -7.471], [0.002, -0.018, -7.472], [-9.563, -5.535, -7.469], [-7.97, -2.765, -7.468], [-6.375, 0.002, -7.474], [-4.792, -2.764, -7.45], [-7.972, -2.764, -5.502], [-6.377, -0.0, -5.501], [-4.779, 2.76, -5.501], [-6.379, -5.523, -5.507], [-4.786, -2.763, -5.491], [-3.185, 0.001, -5.499], [-9.563, -5.526, -5.502], [0.003, -0.006, -5.503], [-9.566, -1.841, -4.881], [-4.784, -4.606, -4.878], [-3.186, -1.844, -4.881], [-7.971, -4.605, -4.879], [-6.381, -1.841, -4.876], [-4.782, 0.919, -4.88], [-3.187, 3.677, -4.879], [-1.59, 0.916, -4.879], [-9.565, -1.841, -2.917], [-4.783, -4.602, -2.917], [-3.188, -1.841, -2.917], [-7.971, -4.602, -2.917], [-6.377, -1.841, -2.917], [-4.783, 0.92, -2.917], [-3.188, 3.682, -2.917], [-1.594, 0.92, -2.917], [-7.971, -2.761, -2.277], [-6.377, 0.0, -2.277], [-4.783, 2.761, -2.277], [-6.377, -5.522, -2.277], [-4.783, -2.761, -2.277], [-3.188, 0.0, -2.277], [-9.565, -5.522, -2.277], [0.0, 0.0, -2.277], [-7.971, -2.761, -0.32], [-6.377, 0.0, -0.32], [-4.783, 2.761, -0.32], [-6.377, -5.522, -0.32], [-4.783, -2.761, -0.32], [-3.188, 0.0, -0.32], [-9.565, -5.522, -0.32], [0.0, 0.0, -0.32], [-9.565, -1.841, 0.32], [-4.783, -4.602, 0.32], [-3.188, -1.841, 0.32], [-7.971, -4.602, 0.32], [-6.377, -1.841, 0.32], [-4.783, 0.92, 0.32], [-3.188, 3.682, 0.32], [-1.594, 0.92, 0.32], [-9.565, -1.841, 2.277], [-4.783, -4.602, 2.277], [-3.188, -1.841, 2.277], [-7.971, -4.602, 2.277], [-6.377, -1.841, 2.277], [-4.783, 0.92, 2.277], [-3.188, 3.682, 2.277], [-1.594, 0.92, 2.277], [-7.971, -2.761, 2.917], [-6.377, 0.0, 2.917], [-4.783, 2.761, 2.917], [-6.377, -5.522, 2.917], [-4.783, -2.761, 2.917], [-3.188, 0.0, 2.917], [-9.565, -5.522, 2.917], [0.0, 0.0, 2.917], [-7.969, -2.759, 4.876], [-6.378, 0.002, 4.873], [-4.782, 2.766, 4.871], [-6.377, -5.52, 4.874], [-4.783, -2.759, 4.871], [-3.188, 0.004, 4.874], [-9.563, -5.521, 4.872], [0.002, 0.004, 4.873], [-9.562, -1.837, 5.509], [-4.784, -4.599, 5.507], [-3.192, -1.84, 5.501], [-7.97, -4.6, 5.509], [-6.374, -1.839, 5.512], [-4.787, 0.924, 5.499], [-3.187, 3.684, 5.499], [-1.593, 0.923, 5.5], [-4.786, -4.596, 7.465], [-3.176, 3.689, 7.458], [-3.193, -1.834, 7.458], [-4.788, 0.928, 7.455], [-7.975, -4.604, 7.471], [-9.567, -1.84, 7.472], [-6.372, -1.842, 7.472], [-1.589, 0.925, 7.465], [-3.198, 0.006, 8.059], [-9.566, -5.52, 8.097], [-11.157, -2.763, 8.089], [-4.781, 2.774, 8.073], [-7.969, -2.76, 8.093], [-6.384, 0.003, 8.09], [-6.373, -5.517, 8.102], [-4.777, -2.761, 8.117], [-7.98, -2.768, 10.046], [-4.772, 2.791, 10.021], [-3.159, 0.051, 10.014], [-6.382, 0.007, 10.048], [-1.598, 2.706, 10.082], [-0.046, 0.012, 10.069], [-6.373, -5.516, 10.063], [-4.762, -2.752, 10.093], [-6.379, -1.839, 10.657], [-4.791, 0.943, 10.608], [-1.605, 0.902, 10.686], [-9.572, -1.842, 10.643], [-7.976, -4.605, 10.661], [-3.175, 3.682, 10.683], [-3.171, -1.799, 10.653], [-4.779, -4.597, 10.715], [-3.096, 3.616, 12.849], [-6.358, -1.881, 12.966], [-4.813, 1.119, 12.888], [-4.728, -4.804, 12.881], [-8.057, -4.682, 12.952], [-2.739, -1.304, 12.869], [-9.724, -1.911, 12.937], [-1.194, 0.926, 15.258], [-4.332, -3.018, 15.33], [-7.886, -0.354, 15.389], [-3.039, 3.35, 15.491], [-8.871, -3.026, 16.244], [-4.614, 0.877, 16.227], [-2.303, -1.475, 17.464], [-6.626, -5.276, 17.547], [-7.042, 1.211, 18.11], [-11.154, -2.335, 17.96], [-6.226, -1.714, 17.886], [-2.182, 2.568, 18.265], [-4.485, 0.72, 19.61], [-8.67, -3.09, 19.798], [-3.984, -2.16, 19.998], [-7.628, -6.354, 20.488], [-5.097, -4.946, 20.811], [-1.013, -0.824, 20.55]]}, "structure_relaxed_in_r2scan": {"lattice_angstrom": [[-3.188, 5.523, 0.0], [-7.971, -8.284, 0.0], [1.809, 3.792, 38.104]], "species": ["Pb", "Pb", "Au", "Au", "Pb", "Pb", "Pb", "Pb", "Pb", "Au", "Pb", "Au", "Au", "Ga", "Ga", "Ga", "Ga", "Ga", "Ga", "Ga", "N", "N", "N", "N", "Ga", "N", "N", "N", "N", "Ga", "Ga", "Ga", "Ga", "Ga", "Ga", "Ga", "Ga", "N", "N", "N", "N", "N", "N", "N", "N", "Ga", "Ga", "Ga", "Ga", "Ga", "Ga", "Ga", "Ga", "N", "N", "N", "N", "N", "N", "N", "N", "Ga", "Ga", "Ga", "Ga", "Ga", "Ga", "Ga", "Ga", "N", "N", "N", "N", "N", "N", "N", "N", "Ga", "Ga", "Ga", "Ga", "Ga", "Ga", "Ga", "Ga", "N", "N", "N", "N", "N", "N", "N", "N", "Ga", "Ga", "Ga", "Ga", "Ga", "Ga", "Ga", "Ga", "N", "N", "N", "N", "N", "N", "N", "N", "Ga", "Ga", "Ga", "Ga", "Ga", "Ga", "Ga", "Ga", "N", "N", "N", "N", "N", "N", "N", "N", "Ga", "Ga", "Ga", "Ga", "Ga", "Ga", "Ga", "Ga", "N", "N", "N", "N", "N", "N", "N", "N", "Ga", "Ga", "Ga", "Ga", "Ga", "Ga", "Ga", "Ga", "N", "N", "N", "N", "N", "N", "N", "N", "Au", "Pb", "Pb", "Au", "Pb", "Pb", "Pb", "Pb", "Pb", "Au", "Au", "Pb", "Pb", "Pb", "Pb", "Au", "Au", "Pb", "Pb", "Pb", "Pb", "Au", "Au", "Pb", "Pb"], "cartesian_positions_angstrom": [[-7.986, -5.559, -16.246], [-3.964, -1.417, -16.15], [-4.986, -4.167, -15.731], [-1.36, 0.248, -15.493], [-7.574, -1.598, -15.86], [-3.767, 2.206, -15.088], [-6.093, 0.516, -13.534], [-10.367, -3.304, -13.48], [-2.587, -1.274, -13.16], [-1.518, 2.104, -13.227], [-6.636, -5.34, -13.407], [-4.991, -2.836, -13.258], [-7.732, -2.29, -13.152], [-9.55, -5.558, -10.781], [-4.795, -2.746, -10.751], [-6.381, 0.014, -10.717], [-7.94, -8.296, -10.749], [-7.962, -2.757, -10.712], [-3.164, -0.012, -10.692], [-6.371, -5.527, -10.648], [-4.758, 0.942, -10.111], [-3.166, 3.659, -10.083], [-7.984, -4.602, -10.07], [-1.565, 0.893, -10.063], [-4.796, 2.802, -10.682], [-3.212, -1.85, -10.011], [-4.779, -4.587, -10.061], [-9.558, -1.844, -10.042], [-6.37, -1.817, -10.052], [-1.577, 0.912, -8.1], [-7.974, -4.6, -8.102], [-3.174, 3.673, -8.109], [-4.779, -4.594, -8.093], [-3.194, -1.845, -8.066], [-9.562, -1.844, -8.085], [-6.371, -1.833, -8.094], [-4.77, 0.928, -8.105], [-4.774, 2.762, -7.471], [-6.375, -5.519, -7.472], [-3.183, 0.005, -7.471], [0.008, -0.013, -7.467], [-9.558, -5.531, -7.471], [-7.964, -2.76, -7.468], [-6.366, 0.012, -7.476], [-4.788, -2.761, -7.454], [-7.969, -2.762, -5.505], [-6.373, 0.003, -5.507], [-4.778, 2.76, -5.505], [-6.377, -5.522, -5.507], [-4.785, -2.762, -5.497], [-3.187, 0.002, -5.505], [-9.562, -5.526, -5.507], [0.003, -0.005, -5.505], [-9.565, -1.841, -4.88], [-4.781, -4.604, -4.878], [-3.186, -1.841, -4.881], [-7.97, -4.603, -4.879], [-6.378, -1.837, -4.878], [-4.781, 0.921, -4.878], [-3.185, 3.678, -4.878], [-1.591, 0.918, -4.879], [-9.565, -1.841, -2.917], [-4.783, -4.602, -2.917], [-3.188, -1.841, -2.917], [-7.971, -4.602, -2.917], [-6.377, -1.841, -2.917], [-4.783, 0.92, -2.917], [-3.188, 3.682, -2.917], [-1.594, 0.92, -2.917], [-7.971, -2.761, -2.277], [-6.377, 0.0, -2.277], [-4.783, 2.761, -2.277], [-6.377, -5.522, -2.277], [-4.783, -2.761, -2.277], [-3.188, 0.0, -2.277], [-9.565, -5.522, -2.277], [0.0, 0.0, -2.277], [-7.971, -2.761, -0.32], [-6.377, 0.0, -0.32], [-4.783, 2.761, -0.32], [-6.377, -5.522, -0.32], [-4.783, -2.761, -0.32], [-3.188, 0.0, -0.32], [-9.565, -5.522, -0.32], [0.0, 0.0, -0.32], [-9.565, -1.841, 0.32], [-4.783, -4.602, 0.32], [-3.188, -1.841, 0.32], [-7.971, -4.602, 0.32], [-6.377, -1.841, 0.32], [-4.783, 0.92, 0.32], [-3.188, 3.682, 0.32], [-1.594, 0.92, 0.32], [-9.565, -1.841, 2.277], [-4.783, -4.602, 2.277], [-3.188, -1.841, 2.277], [-7.971, -4.602, 2.277], [-6.377, -1.841, 2.277], [-4.783, 0.92, 2.277], [-3.188, 3.682, 2.277], [-1.594, 0.92, 2.277], [-7.971, -2.761, 2.917], [-6.377, 0.0, 2.917], [-4.783, 2.761, 2.917], [-6.377, -5.522, 2.917], [-4.783, -2.761, 2.917], [-3.188, 0.0, 2.917], [-9.565, -5.522, 2.917], [0.0, 0.0, 2.917], [-7.974, -2.761, 4.878], [-6.381, 0.001, 4.876], [-4.786, 2.765, 4.875], [-6.38, -5.522, 4.876], [-4.786, -2.759, 4.874], [-3.192, 0.003, 4.877], [-9.568, -5.523, 4.876], [-0.003, 0.001, 4.876], [-9.567, -1.839, 5.508], [-4.787, -4.599, 5.507], [-3.195, -1.84, 5.503], [-7.973, -4.602, 5.506], [-6.379, -1.84, 5.51], [-4.79, 0.924, 5.502], [-3.191, 3.683, 5.502], [-1.597, 0.921, 5.504], [-4.79, -4.594, 7.465], [-3.182, 3.688, 7.463], [-3.196, -1.83, 7.461], [-4.79, 0.928, 7.46], [-7.979, -4.607, 7.468], [-9.573, -1.841, 7.469], [-6.377, -1.84, 7.47], [-1.596, 0.924, 7.469], [-3.202, 0.007, 8.076], [-9.568, -5.519, 8.095], [-11.161, -2.762, 8.092], [-4.788, 2.774, 8.079], [-7.973, -2.761, 8.091], [-6.387, 0.004, 8.092], [-6.377, -5.519, 8.099], [-4.782, -2.757, 8.115], [-7.988, -2.775, 10.043], [-4.785, 2.782, 10.031], [-3.168, 0.048, 10.043], [-6.389, 0.01, 10.047], [-1.606, 2.708, 10.083], [-0.055, 0.009, 10.074], [-6.382, -5.518, 10.06], [-4.772, -2.749, 10.086], [-6.39, -1.836, 10.666], [-4.803, 0.94, 10.63], [-1.608, 0.908, 10.696], [-9.578, -1.842, 10.649], [-7.978, -4.612, 10.668], [-3.187, 3.678, 10.662], [-3.183, -1.807, 10.678], [-4.79, -4.594, 10.693], [-3.112, 3.614, 12.823], [-6.412, -1.897, 12.952], [-4.834, 1.079, 12.912], [-4.732, -4.67, 12.864], [-8.06, -4.692, 12.957], [-2.816, -1.411, 12.908], [-9.714, -1.955, 12.928], [-1.014, 0.927, 15.197], [-4.332, -3.171, 15.358], [-8.012, -0.52, 15.304], [-3.07, 3.223, 15.452], [-8.841, -3.14, 16.242], [-4.608, 0.847, 16.274], [-2.34, -1.381, 17.479], [-6.54, -5.304, 17.565], [-6.938, 1.306, 18.162], [-11.099, -2.334, 17.91], [-6.299, -1.647, 17.917], [-2.182, 2.48, 18.201], [-4.452, 0.816, 19.66], [-8.647, -3.014, 19.693], [-4.004, -2.04, 19.977], [-7.63, -6.323, 20.492], [-5.057, -4.979, 20.737], [-0.922, -0.794, 20.514]]}}], "run_times": ["structure search with the learned potential PET-MAD, 3 runs (162 to 183 atoms): 524 to 747 s each on 16 vCPUs (Intel Xeon).", "r²SCAN relaxation in our DFT code, 3 runs (162 to 183 atoms): 258 to 338 s each on 16 vCPUs (AMD EPYC, Intel Xeon).", "r²SCAN single point in our DFT code (162 atoms): 1,276 s on 16 vCPUs (Intel Xeon).", "r²SCAN single point in our DFT code, 2 runs (182 to 183 atoms): 147 to 199 s each on 16 vCPUs (AMD EPYC)."]}